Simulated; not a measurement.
{"formula": "CsSn5Cl11", "space_group": "C2/m", "property": "Mössbauer parameters", "of": {"nucleus": "119Sn"}, "method": {"name": "r²SCAN+rVV10", "program": "dft", "known_error": "In our tests its isomer shifts missed 27 measured ones by 0.12 mm/s on average, and its splittings were typically a quarter off, and too large for tin(II)."}, "notes": ["The parameters are for atoms at rest. Velocities are for the γ ray of 23.87 keV. The splitting has the sign of eQVzz, for the excited level's tabulated quadrupole moment Q of −132 mb (Stone, IAEA, INDC(NDS)-0833, 2021). A site's number counts its element's sites in the structure's order.", "The isomer shift is against CaSnO₃ or SnO₂, from the density at the nucleus by a straight line that is fitted to the measured shifts of 27 sites. How well it ranks similar crystals hasn't been tested.", "Spin–orbit coupling is left out, which can move the gradients at and beside Sn. In our tests it moved some heavy elements' by next to nothing, and Bi's in Bi₂Se₃ by over half.", "The remaining notes are on the crystal's structure and ground state.", "The gap of a halide in r²SCAN+rVV10 is typically 25 to 35% too narrow, by our tests."], "structure": {"cell": {"a": 11.693, "b": 12.98, "c": 7.028, "beta": 109.55}, "sites": [["Cs", "2a", 0, 0, 0], ["Sn", "2b", 0, 0.5, 0], ["Sn", "8j", 0.1916, 0.1738, 0.7059], ["Cl", "2c", 0, 0, 0.5], ["Cl", "4i", 0.3118, 0, 0.618], ["Cl", "8j", 0.1122, 0.233, 0.2977], ["Cl", "8j", 0.1688, 0.3703, 0.8948]], "relaxed_in": "r²SCAN+rVV10", "starting_structure": "a calculated one from the Alexandria database"}, "values": {"sites": {"Sn1": {"isomer_shift_mm_per_s": 4.35, "quadrupole_splitting_mm_per_s": 0.46, "Vzz_1e21_V_per_m2": -5.1, "asymmetry": 0.79, "Vzz_axis": "at 46° to its shortest bond (to Cl)"}, "Sn2": {"isomer_shift_mm_per_s": 4.06, "quadrupole_splitting_mm_per_s": 0.73, "Vzz_1e21_V_per_m2": -8.32, "asymmetry": 0.58, "Vzz_axis": "towards a neighbouring Cl"}}, "mean_isomer_shift_mm_per_s": 4.12}, "ground_state": {"method": "r²SCAN+rVV10", "program": "dft", "energy_above_hull_meV_per_atom": 66, "magnetic_order": "none"}, "notes_on_the_results": {"notes": ["By Löwdin's projections, Sn1's valence shell holds 1.97 s and 1.26 p electrons, of which the p orbital along the axis of Vzz holds 0.47 electrons, and the two across it 0.40 each on average; Sn2's valence shell holds 1.90 s and 1.37 p electrons, of which the p orbital along the axis of Vzz holds 0.50 electrons, and the two across it 0.44 each on average. These counts move charge from anions to cations, so they compare only between sites with like neighbours, and to about 0.03 electron. In our tests an imbalance of under 0.2 electron followed the gradient poorly. In a few test crystals an s electron was worth about +3.6 mm/s of shift, and a p electron −0.4."]}, "run_times": {"this_property": ["r²SCAN+rVV10 single point with electric field gradients (17 atoms, 90 k-points): 16 s on 16 vCPUs (Intel Xeon).", "r²SCAN+rVV10 single point (17 atoms, 90 k-points): 12 s on 16 vCPUs (AMD EPYC).", "Together these used 7.5 vCPU-minutes."]}}